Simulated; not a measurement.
{"material": "amorphous B₂O₃ on monolayer WSe₂", "family": "amorphous insulators on monolayer channels", "design": {"channel": "WSe2", "host": "B", "guest": null, "share": 0.3, "nitrogen": 0}, "what": "one periodic stack of amorphous B₂O₃ and monolayer WSe₂, with two interfaces", "formula": "W12B62H8O97Se24", "method": "A stack is periodic, with one perfect trigonal prismatic sheet of 12 formula units between the two faces of a film of the insulator. The film was melted and quenched alone by the learned potential PET-MAD, with every mass set to 25 u, and four hydrogens on each face, which extra anions balance (two H₂O in an oxide). Restraints kept it within 21 Å, the anions apart, and each hydrogen on an anion near its face. That potential, with D3's dispersion, laid the sheet on the film and set the stack's height. Then r²SCAN+rVV10 relaxed its atoms for up to about eight steps at Γ, and r²SCAN at one other k-point lined up the sheet and the film's middle by the potentials at their atoms. The insulator's edges are medians over 6 cells of the glass alone, which PET-MAD quenched and r²SCAN relaxed. They are from PBE0 with 1/ε∞ of exact exchange, in one snapshot of PET-MAD's zero-point and 300 K vibrations. The sheet is cut from the 2H crystal, as r²SCAN+rVV10 relaxes that. Its edges are the free sheet's in HSE06, each moved as spin–orbit coupling moves r²SCAN's. The code is our DFT code, but for the crystal, the spin–orbit shifts and the glass's ε∞, which are VASP's.", "check_against_measurements": {"summary": "This method failed its check, against 20 barriers for holes by photoemission on MoS₂ and WS₂ of one or more layers. A change of insulator was 1.31 eV off (root mean square), where 0.5 was allowed and predicting no change gives 1.28. The values were 1.0 eV off, and the worst, one each of TiO₂ and ZnO, 2.5 eV. Three changes of channel on silica were 0.95 eV off, against 0.57. Six conduction edges by internal photoemission were from 0.4 eV too low to 1.4 eV too high. These figures are from before hydrogen was tethered to the anions in the melt. The channel's gap, which the barrier for electrons subtracts, is unchecked, as are the density, the permittivity and the bonds.", "properties": {}}, "caveats": ["The barriers rest on the dipoles of the film's faces, which the potential and the assumed amount of hydrogen set, and the standard errors leave that out. The potential feels no long-range field, and nothing keeps a film unpolarised. So a stack's barriers are for the film's middle, between faces whose own can differ by 2 eV. An insulator that is grown on a sheet may meet it quite differently, and its screening of the sheet's gap isn't included.", "A stack has a gap if r²SCAN gives it over 0.3 eV at its one k-point. The others are averaged in, and the mean is unsound if they are the majority.", "By our own rule, a cell is partly crystallised if its cations' strongest Bragg peak is over half a perfect crystal's. Glassy ones have 0.15 to 0.4 of it, and some lie between.", "The hybrid's gaps of these glasses can miss those of real films by about 2 eV either way. Silica's is 9.9 eV against a measured 8.9 (Afanas'ev and Stesmans, 2000).", "The quick quench leaves defects in some films, such as molecules of water, or silicon with under four anions."], "this_stack": {"electron_barrier_ev": 2.948, "hole_barrier_ev": 5.673, "r2scan_gap_at_one_k_point_ev": 2.294}, "mean_of_all_stacks": {"electron_barrier_ev": 2.712, "hole_barrier_ev": 5.909, "percent_with_a_gap": 100.0}, "partly_crystallised": false, "strongest_bragg_peak_of_the_cations": 0.145, "closest_pair_across_without_hydrogen": {"atoms": "Se–O", "angstrom": 3.11}, "hydrogens_on_no_anion": 0, "quench_ps": 14.4, "structure_from_learned_potential": {"lattice_angstrom": [[11.424, 0.0, 0.0], [-5.712, 9.894, 0.0], [0.0, 0.0, 28.516]], "sites_fractional": [["W", 0.1681, 0.6643, 0.06], ["Se", 0.8346, 0.3302, 0.0017], ["Se", 0.835, 0.3325, 0.1177], ["W", 0.3343, 0.9977, 0.0605], ["Se", 0.0013, 0.6643, 0.0018], ["Se", 0.0007, 0.6629, 0.1179], ["W", 0.1676, 0.1637, 0.0605], ["Se", 0.8354, 0.831, 0.0017], ["Se", 0.8342, 0.8303, 0.1187], ["W", 0.3347, 0.4977, 0.06], ["Se", 0.0015, 0.1638, 0.002], ["Se", 0.0008, 0.1644, 0.1187], ["W", 0.5019, 0.8306, 0.0598], ["Se", 0.1679, 0.4976, 0.0016], ["Se", 0.1682, 0.498, 0.1185], ["W", 0.5011, 0.3307, 0.0602], ["Se", 0.1679, 0.9972, 0.0021], ["Se", 0.1673, 0.997, 0.119], ["W", 0.6683, 0.6644, 0.0598], ["Se", 0.3342, 0.3302, 0.002], ["Se", 0.3345, 0.3314, 0.1185], ["W", 0.8348, 0.997, 0.0603], ["Se", 0.5014, 0.6639, 0.0015], ["Se", 0.5019, 0.6643, 0.1181], ["W", 0.668, 0.1642, 0.0602], ["Se", 0.3347, 0.8316, 0.002], ["Se", 0.3356, 0.8306, 0.118], ["W", 0.8345, 0.4977, 0.0595], ["Se", 0.5012, 0.1637, 0.002], ["Se", 0.5017, 0.1645, 0.1187], ["W", 0.0011, 0.8306, 0.0604], ["Se", 0.6677, 0.4971, 0.0014], ["Se", 0.6685, 0.498, 0.1182], ["W", 0.0016, 0.331, 0.0601], ["Se", 0.6687, 0.9978, 0.0017], ["Se", 0.6679, 0.9971, 0.1182], ["O", 0.6435, 0.8793, 0.8072], ["O", 0.8176, 0.1891, 0.7598], ["B", 0.6648, 0.7752, 0.7939], ["O", 0.4062, 0.7206, 0.2222], ["B", 0.3631, 0.059, 0.4979], ["B", 0.4407, 0.9459, 0.3468], ["O", 0.1352, 0.4495, 0.36], ["B", 0.1483, 0.7248, 0.4827], ["B", 0.9715, 0.9949, 0.5392], ["B", 0.6131, 0.3147, 0.7676], ["O", 0.4906, 0.5411, 0.3869], ["B", 0.715, 0.2203, 0.2264], ["B", 0.6385, 0.4156, 0.5407], ["O", 0.1033, 0.0963, 0.6897], ["O", 0.1845, 0.7941, 0.2194], ["O", 0.0748, 0.7561, 0.513], ["O", 0.6757, 0.538, 0.5607], ["B", 0.8232, 0.0195, 0.6694], ["O", 0.5859, 0.766, 0.4145], ["O", 0.6539, 0.617, 0.4468], ["O", 0.7466, 0.3537, 0.7714], ["O", 0.7054, 0.9975, 0.4306], ["B", 0.2321, 0.8203, 0.8895], ["B", 0.5201, 0.6558, 0.6322], ["O", 0.4118, 0.397, 0.5881], ["O", 0.6882, 0.0609, 0.8566], ["O", 0.319, 0.6107, 0.8293], ["B", 0.5217, 0.8385, 0.2312], ["O", 0.2452, 0.0625, 0.499], ["O", 0.478, 0.3155, 0.2707], ["O", 0.5062, 0.329, 0.5286], ["O", 0.3246, 0.9548, 0.8882], ["O", 0.9551, 0.7286, 0.229], ["B", 0.105, 0.3541, 0.5768], ["O", 0.9529, 0.442, 0.5116], ["O", 0.8003, 0.8427, 0.2898], ["O", 0.1704, 0.6212, 0.4924], ["O", 0.057, 0.8969, 0.6498], ["O", 0.7426, 0.0069, 0.7068], ["O", 0.5159, 0.9584, 0.2334], ["O", 0.5902, 0.6546, 0.3143], ["B", 0.4629, 0.6586, 0.7451], ["O", 0.2276, 0.6674, 0.3905], ["B", 0.8221, 0.2963, 0.7825], ["B", 0.0675, 0.5278, 0.2789], ["O", 0.8527, 0.4815, 0.9094], ["O", 0.796, 0.7069, 0.3518], ["B", 0.0546, 0.696, 0.2302], ["O", 0.134, 0.4239, 0.7911], ["O", 0.639, 0.8392, 0.2362], ["B", 0.1622, 0.9718, 0.8002], ["O", 0.2763, 0.0625, 0.8239], ["B", 0.0469, 0.4301, 0.8226], ["O", 0.5679, 0.2163, 0.393], ["O", 0.133, 0.999, 0.7571], ["O", 0.0285, 0.5671, 0.2395], ["B", 0.3985, 0.3355, 0.5461], ["O", 0.4671, 0.9259, 0.6719], ["O", 0.9269, 0.1163, 0.4015], ["B", 0.7173, 0.0928, 0.7323], ["O", 0.4004, 0.4352, 0.3152], ["B", 0.8039, 0.1064, 0.4067], ["O", 0.9137, 0.8117, 0.8808], ["O", 0.0412, 0.3977, 0.2828], ["O", 0.9754, 0.2511, 0.5732], ["B", 0.2685, 0.5211, 0.7918], ["B", 0.7252, 0.7361, 0.3176], ["B", 0.9302, 0.6178, 0.6081], ["O", 0.5339, 0.2853, 0.8066], ["O", 0.763, 0.7594, 0.8163], ["O", 0.233, 0.9371, 0.5967], ["O", 0.7692, 0.1973, 0.3895], ["B", 0.9275, 0.7647, 0.3586], ["O", 0.4444, 0.7486, 0.7199], ["O", 0.5434, 0.7828, 0.6437], ["O", 0.1461, 0.1633, 0.3896], ["B", 0.09, 0.5078, 0.5184], ["O", 0.4435, 0.1881, 0.8802], ["B", 0.1644, 0.581, 0.3552], ["O", 0.0695, 0.8511, 0.8197], ["O", 0.7294, 0.3773, 0.5288], ["O", 0.871, 0.7097, 0.4782], ["B", 0.394, 0.3148, 0.3059], ["B", 0.0716, 0.3576, 0.3244], ["O", 0.9123, 0.3555, 0.819], ["B", 0.4053, 0.7601, 0.5559], ["B", 0.8255, 0.8346, 0.8551], ["O", 0.3544, 0.1968, 0.412], ["O", 0.9039, 0.5023, 0.5852], ["B", 0.0259, 0.8125, 0.8648], ["O", 0.0973, 0.5225, 0.8595], ["O", 0.4566, 0.1113, 0.4629], ["O", 0.4217, 0.0863, 0.2632], ["O", 0.0627, 0.7131, 0.6147], ["O", 0.7791, 0.8531, 0.4641], ["B", 0.4946, 0.5449, 0.3394], ["B", 0.5749, 0.641, 0.417], ["O", 0.1535, 0.4654, 0.5482], ["O", 0.874, 0.0124, 0.2343], ["B", 0.3129, 0.9098, 0.5687], ["B", 0.1979, 0.1468, 0.5095], ["B", 0.4876, 0.0263, 0.7018], ["B", 0.4413, 0.9768, 0.2664], ["B", 0.6902, 0.8733, 0.4378], ["B", 0.3457, 0.0659, 0.8635], ["O", 0.3689, 0.908, 0.3869], ["O", 0.7945, 0.1879, 0.211], ["O", 0.6021, 0.4214, 0.8745], ["O", 0.3296, 0.7989, 0.5779], ["B", 0.2317, 0.6202, 0.8597], ["B", 0.1169, 0.8494, 0.6208], ["B", 0.4875, 0.8189, 0.6787], ["O", 0.3145, 0.2111, 0.7279], ["O", 0.553, 0.3012, 0.7253], ["O", 0.8444, 0.1121, 0.6354], ["B", 0.6361, 0.1529, 0.379], ["O", 0.0617, 0.0996, 0.5122], ["O", 0.387, 0.8915, 0.3039], ["O", 0.893, 0.0126, 0.5714], ["O", 0.3873, 0.5532, 0.6339], ["B", 0.0123, 0.9758, 0.6684], ["O", 0.4005, 0.0756, 0.7006], ["B", 0.9068, 0.1258, 0.5929], ["B", 0.1856, 0.1031, 0.725], ["O", 0.5929, 0.0825, 0.7334], ["B", 0.5088, 0.2197, 0.259], ["O", 0.0967, 0.7756, 0.8942], ["O", 0.3128, 0.2016, 0.3304], ["B", 0.7696, 0.9018, 0.2529], ["O", 0.0474, 0.8115, 0.3666], ["O", 0.6411, 0.2692, 0.2421], ["O", 0.3504, 0.5364, 0.7558], ["O", 0.5737, 0.0471, 0.3474], ["B", 0.3289, 0.4338, 0.6101], ["B", 0.9739, 0.7857, 0.5088], ["O", 0.1913, 0.3513, 0.6092], ["O", 0.0382, 0.2276, 0.3308], ["O", 0.9642, 0.8715, 0.5395], ["O", 0.8794, 0.9385, 0.6669], ["B", 0.2713, 0.1893, 0.3767], ["B", 0.7668, 0.7269, 0.4647], ["O", 0.3864, 0.9888, 0.5322], ["B", 0.7083, 0.6028, 0.603], ["O", 0.279, 0.2787, 0.5223], ["O", 0.2143, 0.8121, 0.4469], ["O", 0.1283, 0.6195, 0.3144], ["B", 0.266, 0.7938, 0.4064], ["O", 0.5859, 0.6836, 0.7614], ["O", 0.7996, 0.9337, 0.8702], ["O", 0.8299, 0.64, 0.6238], ["B", 0.5273, 0.2988, 0.8533], ["B", 0.4232, 0.1975, 0.7184], ["O", 0.2799, 0.7321, 0.8875], ["B", 0.4579, 0.1737, 0.4222], ["B", 0.8617, 0.4412, 0.5424], ["O", 0.6281, 0.6414, 0.6248], ["B", 0.0387, 0.1717, 0.3735], ["B", 0.7111, 0.9593, 0.8449], ["O", 0.4766, 0.7219, 0.537], ["H", 0.1887, 0.8774, 0.2103], ["H", 0.8674, 0.6531, 0.236], ["H", 0.8492, 0.0734, 0.219], ["H", 0.3293, 0.7342, 0.2201], ["H", 0.7923, 0.4724, 0.8842], ["H", 0.9375, 0.5045, 0.8946], ["H", 0.744, 0.1158, 0.882], ["H", 0.5906, 0.4159, 0.9081]]}, "structure_after_r2scan": {"lattice_angstrom": [[11.424, 0.0, 0.0], [-5.712, 9.894, 0.0], [0.0, 0.0, 28.516]], "sites_fractional": [["W", 0.1667, 0.6615, 0.0496], ["Se", 0.833, 0.3277, 0.9906], ["Se", 0.8343, 0.3295, 0.1078], ["W", 0.3335, 0.9955, 0.0498], ["Se", 0.0008, 0.6623, 0.9909], ["Se", 0.9996, 0.6606, 0.1078], ["W", 0.1664, 0.1617, 0.0498], ["Se", 0.8329, 0.8276, 0.9912], ["Se", 0.8328, 0.8279, 0.1084], ["W", 0.3333, 0.495, 0.0496], ["Se", 0.9998, 0.1611, 0.991], ["Se", 0.9994, 0.1618, 0.1082], ["W", 0.4999, 0.8279, 0.0495], ["Se", 0.1669, 0.4952, 0.9908], ["Se", 0.1662, 0.4944, 0.1081], ["W", 0.4999, 0.3282, 0.0497], ["Se", 0.1664, 0.9949, 0.9913], ["Se", 0.1663, 0.9948, 0.1084], ["W", 0.6663, 0.6615, 0.0497], ["Se", 0.3332, 0.328, 0.9911], ["Se", 0.3333, 0.3285, 0.1083], ["W", 0.8333, 0.9945, 0.0496], ["Se", 0.4998, 0.6614, 0.9909], ["Se", 0.4997, 0.6614, 0.1083], ["W", 0.6671, 0.1617, 0.0498], ["Se", 0.3332, 0.829, 0.9914], ["Se", 0.3334, 0.8286, 0.1081], ["W", 0.8336, 0.4949, 0.0489], ["Se", 0.5003, 0.1616, 0.9912], ["Se", 0.5005, 0.162, 0.1083], ["W", 0.9996, 0.8279, 0.0497], ["Se", 0.6661, 0.4948, 0.9908], ["Se", 0.6674, 0.4949, 0.108], ["W", 0.9998, 0.3282, 0.0493], ["Se", 0.6668, 0.995, 0.9911], ["Se", 0.6665, 0.994, 0.108], ["O", 0.6485, 0.9058, 0.8103], ["O", 0.8486, 0.1933, 0.7692], ["B", 0.6808, 0.8089, 0.7972], ["O", 0.3224, 0.6749, 0.212], ["B", 0.3658, 0.0312, 0.519], ["B", 0.4267, 0.9453, 0.3568], ["O", 0.1211, 0.4493, 0.3683], ["B", 0.1372, 0.7156, 0.4904], ["B", 0.9952, 0.9909, 0.5509], ["B", 0.6742, 0.3434, 0.7581], ["O", 0.4718, 0.5158, 0.3947], ["B", 0.6218, 0.1898, 0.2177], ["B", 0.668, 0.4201, 0.5359], ["O", 0.1608, 0.0784, 0.6682], ["O", 0.1138, 0.7419, 0.224], ["O", 0.0555, 0.7322, 0.5219], ["O", 0.7172, 0.5469, 0.5544], ["B", 0.8781, 0.0279, 0.6854], ["O", 0.572, 0.747, 0.4153], ["O", 0.6578, 0.6112, 0.4464], ["O", 0.8048, 0.3726, 0.7528], ["O", 0.6827, 0.9795, 0.4278], ["B", 0.258, 0.8746, 0.879], ["B", 0.5836, 0.6857, 0.6306], ["O", 0.4593, 0.4218, 0.588], ["O", 0.6713, 0.0766, 0.8614], ["O", 0.3462, 0.6575, 0.8212], ["B", 0.4336, 0.7889, 0.2264], ["O", 0.27, 0.0596, 0.5336], ["O", 0.4005, 0.2677, 0.2831], ["O", 0.5328, 0.3412, 0.5256], ["O", 0.3461, 0.0101, 0.8847], ["O", 0.8774, 0.6512, 0.2206], ["B", 0.1511, 0.3701, 0.5846], ["O", 0.975, 0.4237, 0.5135], ["O", 0.7169, 0.8106, 0.2874], ["O", 0.1801, 0.6263, 0.5003], ["O", 0.0438, 0.8389, 0.6563], ["O", 0.7808, 0.01, 0.7174], ["O", 0.4248, 0.9058, 0.2339], ["O", 0.5189, 0.6158, 0.3178], ["B", 0.4918, 0.688, 0.7421], ["O", 0.202, 0.6708, 0.3925], ["B", 0.8636, 0.3169, 0.7798], ["B", 0.0274, 0.4962, 0.2862], ["O", 0.8581, 0.5264, 0.8972], ["O", 0.7376, 0.6722, 0.343], ["B", 0.9854, 0.6362, 0.2312], ["O", 0.1615, 0.4589, 0.7887], ["O", 0.5505, 0.7886, 0.2331], ["B", 0.2087, 0.0374, 0.793], ["O", 0.3386, 0.0981, 0.8089], ["B", 0.0762, 0.4704, 0.82], ["O", 0.5356, 0.2053, 0.4111], ["O", 0.1799, 0.0436, 0.7471], ["O", 0.9699, 0.5162, 0.2475], ["B", 0.4309, 0.3497, 0.5474], ["O", 0.5351, 0.9632, 0.6648], ["O", 0.9149, 0.1398, 0.419], ["B", 0.7539, 0.1004, 0.7392], ["O", 0.339, 0.3939, 0.3306], ["B", 0.7836, 0.1079, 0.4168], ["O", 0.941, 0.869, 0.8816], ["O", 0.0155, 0.3722, 0.2937], ["O", 0.0272, 0.2578, 0.5858], ["B", 0.2948, 0.5584, 0.7869], ["B", 0.6537, 0.7012, 0.3147], ["B", 0.9346, 0.569, 0.6136], ["O", 0.6194, 0.3165, 0.8018], ["O", 0.784, 0.803, 0.8196], ["O", 0.2407, 0.8862, 0.6124], ["O", 0.7416, 0.1973, 0.4049], ["B", 0.8687, 0.7455, 0.3503], ["O", 0.4835, 0.7764, 0.7124], ["O", 0.6087, 0.8134, 0.6414], ["O", 0.1305, 0.1694, 0.4129], ["B", 0.1106, 0.5038, 0.5229], ["O", 0.4817, 0.2403, 0.8689], ["B", 0.1386, 0.5754, 0.3596], ["O", 0.099, 0.9696, 0.8217], ["O", 0.7499, 0.3691, 0.5254], ["O", 0.8769, 0.7145, 0.4767], ["B", 0.3387, 0.2751, 0.3235], ["B", 0.0571, 0.3471, 0.3358], ["O", 0.942, 0.3879, 0.8172], ["B", 0.4159, 0.7256, 0.5626], ["B", 0.8423, 0.8809, 0.8586], ["O", 0.3171, 0.1591, 0.438], ["O", 0.9111, 0.4578, 0.5883], ["B", 0.056, 0.889, 0.8606], ["O", 0.1262, 0.5733, 0.853], ["O", 0.4435, 0.0815, 0.4801], ["O", 0.3645, 0.0449, 0.2775], ["O", 0.0663, 0.6612, 0.6239], ["O", 0.7784, 0.8503, 0.4584], ["B", 0.4436, 0.5103, 0.348], ["B", 0.5658, 0.6243, 0.4195], ["O", 0.183, 0.4712, 0.5523], ["O", 0.7698, 0.9921, 0.2394], ["B", 0.3216, 0.8644, 0.5832], ["B", 0.222, 0.146, 0.5255], ["B", 0.5446, 0.0563, 0.6965], ["B", 0.3906, 0.9393, 0.2749], ["B", 0.6787, 0.8605, 0.435], ["B", 0.3891, 0.1144, 0.8542], ["O", 0.3514, 0.9099, 0.3967], ["O", 0.7015, 0.161, 0.1999], ["O", 0.613, 0.4751, 0.8532], ["O", 0.3448, 0.7572, 0.5909], ["B", 0.26, 0.6727, 0.8507], ["B", 0.1177, 0.7968, 0.6316], ["B", 0.5448, 0.8503, 0.6734], ["O", 0.3606, 0.2378, 0.7089], ["O", 0.5981, 0.3362, 0.72], ["O", 0.9216, 0.1339, 0.6545], ["B", 0.6092, 0.1521, 0.3928], ["O", 0.0855, 0.0922, 0.5223], ["O", 0.3821, 0.8732, 0.3158], ["O", 0.9474, 0.0202, 0.5906], ["O", 0.4542, 0.5801, 0.6391], ["B", 0.0431, 0.9527, 0.6694], ["O", 0.4618, 0.1095, 0.6917], ["B", 0.9696, 0.1394, 0.6101], ["B", 0.2367, 0.1217, 0.7079], ["O", 0.6354, 0.101, 0.7329], ["B", 0.433, 0.1769, 0.2667], ["O", 0.1219, 0.8251, 0.8774], ["O", 0.2901, 0.1751, 0.3558], ["B", 0.6764, 0.8674, 0.2522], ["O", 0.988, 0.8082, 0.3607], ["O", 0.5472, 0.2321, 0.2376], ["O", 0.3749, 0.5675, 0.751], ["O", 0.5528, 0.0574, 0.3573], ["B", 0.3856, 0.4628, 0.6141], ["B", 0.9641, 0.7741, 0.5128], ["O", 0.248, 0.3881, 0.6164], ["O", 0.0324, 0.2217, 0.3471], ["O", 0.9516, 0.8578, 0.5437], ["O", 0.9251, 0.9398, 0.6859], ["B", 0.2465, 0.171, 0.4012], ["B", 0.7703, 0.7263, 0.4619], ["O", 0.3859, 0.9411, 0.545], ["B", 0.7412, 0.5999, 0.5989], ["O", 0.302, 0.2827, 0.5298], ["O", 0.1865, 0.8019, 0.4534], ["O", 0.0897, 0.5986, 0.3188], ["B", 0.2442, 0.7922, 0.4126], ["O", 0.6088, 0.7154, 0.7641], ["O", 0.8, 0.9664, 0.8753], ["O", 0.833, 0.5916, 0.6272], ["B", 0.5707, 0.3445, 0.8406], ["B", 0.4754, 0.2296, 0.708], ["O", 0.3108, 0.7915, 0.8743], ["B", 0.4312, 0.1487, 0.4424], ["B", 0.8779, 0.4169, 0.5426], ["O", 0.6869, 0.6737, 0.6144], ["B", 0.0277, 0.1789, 0.3926], ["B", 0.7069, 0.984, 0.8496], ["O", 0.4875, 0.6949, 0.54], ["H", 0.1154, 0.8196, 0.2102], ["H", 0.7919, 0.5692, 0.2237], ["H", 0.7423, 0.0428, 0.219], ["H", 0.2465, 0.6905, 0.2091], ["H", 0.8054, 0.5395, 0.8734], ["H", 0.9476, 0.5629, 0.884], ["H", 0.7162, 0.1275, 0.8891], ["H", 0.5755, 0.4794, 0.883]]}, "definitions": "The barrier for holes is the channel's valence edge less the insulator's, and that for electrons is the insulator's conduction edge less the channel's. By our own rule, the glass's valence edge passes over one filled level for every 20 anions, which in oxides usually puts it 0.2 to 0.7 eV under the highest, and with nitrogen can put it further. Its conduction edge passes over up to as many empty levels that are spread over fewer than ten atoms.", "run_times": ["r²SCAN and HSE06 on the channel in our DFT code, 2 runs (3 to 12 atoms): 24 to 45 s each on 16 vCPUs (AMD EPYC, Intel Xeon).", "melt, quench and vibrations of the glass with PET-MAD, 6 runs (130 atoms): 1,594 to 1,760 s each on 4 vCPUs (Intel Xeon).", "r²SCAN relaxation of the glass in our DFT code, 6 runs (130 atoms): 505 to 1,236 s each on 16 vCPUs (AMD EPYC, Intel Xeon).", "levels of the glass in our DFT code, once with HSE06 and twice with dielectric-dependent PBE0, 6 runs (130 atoms): 222 to 370 s each on 16 vCPUs (AMD EPYC, Intel Xeon).", "melt and quench of the film with PET-MAD, 16 runs (167 atoms): 1,559 to 3,298 s each on 4 vCPUs (AMD EPYC, Intel Xeon).", "relaxation of the sheet on the film with PET-MAD and D3, 16 runs (203 atoms): 525 to 1,056 s each on 4 vCPUs (AMD EPYC).", "r²SCAN+rVV10 relaxation of the stack in our DFT code, 16 runs (203 atoms): 72 to 227 s each on 16 vCPUs (AMD EPYC, Intel Xeon)."]}